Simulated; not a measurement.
{"formula": "Sr2Ag2Al3", "space_group": "C2/m", "property": "orbital make-up of the electronic states", "method": {"name": "r²SCAN, with Löwdin's projections of the states", "program": "our DFT code", "known_error": "In our tests on 61 crystals, our DFT code and VASP agreed within 0.05 eV on a centre and 1 point on a share nine times in ten, but another choice of orbitals often changes a share by 10 to 60% of itself, and typically moves a centre by 0.1 eV, or by 0.3 for an early metal's d and 0.7 for a metal's p."}, "notes": ["Our DFT code projects the states on free atoms' orbitals, made orthogonal by Löwdin's method, and our own script averages over energy, so counts and shares are approximate.", "A shell's centre is the mean energy of the middle 80% of its filled states, over all its element's atoms, and its marks are the means around their 10% and 90% points. Its count includes its share of the bonds, so a formally empty shell has one too.", "Energies are from the Fermi level, and states are counted down to −12 eV, or −17 for Al 3p. A shell may have gaps between its marks, so its centre is a mean and needn't be a level. Weight in a distant band can pull a mark far out, and the centre too.", "Densities of states are of both spins, and are converged to about 5%, except beside narrow peaks and in dips. Those at the Fermi level are averaged over about 0.1 eV, so beside a steep edge they take in its tail.", "The rest of the states lies in shells that aren't named, such as most elements' outer s, or in no orbital, as between the atoms. Most metals' empty p shells aren't projected on, so their neighbours' counts and shares take in part of that weight.", "The empty d shell of Sr is projected on for the shares, and not for the counts.", "The d shell of Sr is wide enough to take in part of the neighbours' states, so its weight at the Fermi level can be too high."], "structure": {"cell": {"a": 11.671, "b": 4.378, "c": 7.792, "beta": 122.18}, "sites": [["Sr", "4i", 0.3676, 0, 0.2385], ["Ag", "4i", 0.3683, 0, 0.7977], ["Al", "2a", 0, 0, 0], ["Al", "4i", 0.1523, 0, 0.4297]], "relaxed_in": "r²SCAN", "starting_structure": "a calculated one from the Alexandria database"}, "values": {"filled_shells": {"Ag 4d": {"electrons_per_atom": 9.8, "centre_eV": -5.75, "lower_mark_eV": -6.6, "upper_mark_eV": -5.0}, "Al 3p": {"electrons_per_atom": 2.7, "centre_eV": -2.58, "lower_mark_eV": -6.4, "upper_mark_eV": -0.5}}, "states_at_the_fermi_level_per_eV_per_atom": 0.42, "mean_states_per_eV_per_atom_in_ranges_from_the_fermi_level": {"−1.5 to 0 eV": 0.43, "−0.3 to 0 eV": 0.41, "0 to 0.3 eV": 0.41, "0 to 1.5 eV": 0.49}, "shares_at_the_fermi_level_percent": {"Al 3p": 44, "Sr 4d": 35, "Ag 4d": 4, "the rest": 16}, "states_at_the_fermi_level_per_eV_per_atom_of_its_element": {"Sr 4d": 0.52, "Ag 4d": 0.062, "Al 3p": 0.44}}, "ground_state": {"method": "r²SCAN", "program": "our DFT code", "energy_above_hull_meV_per_atom": 44, "magnetic_order": "none"}, "notes_on_the_results": {"notes": ["Within 1.5 eV of the Fermi level the density of states, per eV and atom and averaged over about 0.1 eV, is highest (0.58) at +1.45 eV. Within 1.5 eV of the Fermi level it is lowest (0.35) at −1.30 eV."]}, "run_times": {"this_property": ["Our DFT code, r²SCAN single point with density of states, 2 runs (7 atoms, 9×9×9 k-mesh, 17×17×17 k-mesh for the density of states): 35 to 60 s each on 16 vCPUs (AMD EPYC).", "Of these, the runs added for the analysis of the shells (methods run: r²SCAN) used 16 vCPU-minutes.", "Of these, the runs added for the analysis of the Fermi level (methods run: r²SCAN) used 9.3 vCPU-minutes.", "A calculation may also rest on runs that weren't added for it."]}}